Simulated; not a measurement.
{"formula": "RbInP2O7", "space_group": "P2_1/c", "property": "orbital make-up of the electronic states", "method": {"name": "r²SCAN, with Löwdin's projections of the states", "program": "our DFT code", "known_error": "In our tests on 61 crystals, our DFT code and VASP agreed within 0.05 eV on a centre and 1 point on a share nine times in ten, but another choice of orbitals often changes a share by 10 to 60% of itself, and typically moves a centre by 0.1 eV, or by 0.3 for an early metal's d and 0.7 for a metal's p."}, "notes": ["Our DFT code projects the states on free atoms' orbitals, made orthogonal by Löwdin's method, and our own script averages over energy, so counts and shares are approximate.", "A shell's centre is the mean energy of the middle 80% of its filled states, over all its element's atoms, and its marks are the means around their 10% and 90% points. Its count includes its share of the bonds, so a formally empty shell has one too.", "What a shell has below the lowest energy that is counted, as in the 2s bands of N, O and F, is left out, so its count can be short.", "Energies are from the valence-band top, and states are counted down to −12 eV, or −17 for Rb 4p and In 5s. A shell may have gaps between its marks, so its centre is a mean and needn't be a level. Weight in a distant band can pull a mark far out, and the centre too.", "The shares of the highest filled and the lowest empty state are means over any states that are degenerate with them. Those within 0.3 eV can differ, since a flatter band nearby can outweigh that state.", "These states are calculated without spin–orbit coupling, which would split In 5p and Rb 4p.", "The remaining notes are on the crystal's structure and ground state.", "The gap in r²SCAN is typically 20 to 30% too narrow, by our tests."], "caution": "Some of these results are doubtful; see the notes after them.", "values": {"filled_shells": {"Rb 4p": {"electrons_per_atom": 6.0, "centre_eV": -8.22, "lower_mark_eV": -8.3, "upper_mark_eV": -8.0}, "In 5s": {"electrons_per_atom": 0.5, "centre_eV": -6.5, "lower_mark_eV": -8.4, "upper_mark_eV": -2.8}, "In 5p": {"electrons_per_atom": 0.8, "centre_eV": -4.78, "lower_mark_eV": -7.3, "upper_mark_eV": -1.9}, "P 3p": {"electrons_per_atom": 1.1, "centre_eV": -5.03, "lower_mark_eV": -8.4, "upper_mark_eV": -2.3}, "O 2p": {"electrons_per_atom": 5.0, "centre_eV": -2.6, "lower_mark_eV": -6.5, "upper_mark_eV": -0.5}}, "shares_within_0.3_eV_of_the_valence_band_top_percent": {"O 2p": 98, "the rest": 2}, "shares_within_0.3_eV_of_the_conduction_band_bottom_percent": {"In 5s": 32, "O 2p": 7, "In 5p": 1, "P 3p": 1, "the rest": 59}, "shares_of_the_highest_filled_state_percent": {"O 2p": 98, "the rest": 1}, "shares_of_the_lowest_empty_state_percent": {"In 5s": 30, "O 2p": 5, "P 3p": 1, "In 5p": 1, "the rest": 63}}, "structure": {"cell": {"a": 7.553, "b": 10.481, "c": 8.536, "beta": 105.56}, "sites": [["Rb", "4e", 0.1844, 0.1818, 0.0536], ["In", "4e", 0.2362, 0.5992, 0.2573], ["P", "4e", 0.1302, 0.5988, 0.8257], ["P", "4e", 0.4375, 0.6364, 0.6889], ["O", "4e", 0.0067, 0.0016, 0.2215], ["O", "4e", 0.0755, 0.731, 0.7539], ["O", "4e", 0.1371, 0.5913, 0.0022], ["O", "4e", 0.3232, 0.604, 0.5194], ["O", "4e", 0.335, 0.5687, 0.8109], ["O", "4e", 0.3697, 0.0805, 0.7672], ["O", "4e", 0.4528, 0.7217, 0.2302]], "relaxed_in": "r²SCAN", "starting_structure": "a measured one from the Crystallography Open Database"}, "ground_state": {"method": "r²SCAN", "program": "our DFT code", "energy_above_hull_meV_per_atom": 0, "magnetic_order": "none"}, "notes_on_the_results": {"notes": ["The highest energy at which Rb 4p holds most of the states is −8.00 eV, with no empty range between that and the next filled states.", "The rest of the states lies in shells that aren't named, such as most elements' outer s, or in no orbital, as between the atoms. At the conduction-band bottom it is so large that the named shells are a poor description. Most metals' empty p shells aren't projected on, so their neighbours' counts and shares take in part of that weight."]}, "run_times": {"this_property": ["Our DFT code, r²SCAN single point with density of states (44 atoms, 36 k-points, 336-point k-mesh for the density of states): 2.2 min on 16 vCPUs (AMD EPYC)."]}}